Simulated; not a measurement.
{"formula": "Sc3Ag2Zn3", "space_group": "P-62m", "property": "orbital make-up of the electronic states", "method": {"name": "r²SCAN, with Löwdin's projections of the states", "program": "our DFT code", "known_error": "In our tests on 61 crystals, our DFT code and VASP agreed within 0.05 eV on a centre and 1 point on a share nine times in ten, but another choice of orbitals often changes a share by 10 to 60% of itself, and typically moves a centre by 0.1 eV, or by 0.3 for an early metal's d and 0.7 for a metal's p."}, "notes": ["Our DFT code projects the states on free atoms' orbitals, made orthogonal by Löwdin's method, and our own script averages over energy, so counts and shares are approximate.", "A shell's centre is the mean energy of the middle 80% of its filled states, over all its element's atoms, and its marks are the means around their 10% and 90% points. Its count includes its share of the bonds, so a formally empty shell has one too.", "In our tests against measurement (in arXiv:1505.05245 and arXiv:2007.11150), r²SCAN put the d states of Zn and Cd 1.6 to 3.2 eV too high.", "Energies are from the Fermi level, and states are counted down to −12 eV, or −17 for Sc 3d and Zn 3d. A shell may have gaps between its marks, so its centre is a mean and needn't be a level. Weight in a distant band can pull a mark far out, and the centre too.", "Densities of states are of both spins, and are converged to about 5%, except beside narrow peaks and in dips. Those at the Fermi level are averaged over about 0.1 eV, so beside a steep edge they take in its tail.", "The rest of the states lies in shells that aren't named, such as most elements' outer s, or in no orbital, as between the atoms. Most metals' empty p shells aren't projected on, so their neighbours' counts and shares take in part of that weight.", "The d shell of Sc is wide enough to take in part of the neighbours' states, so its weight in the filled states and at the Fermi level can be too high."], "values": {"filled_shells": {"Sc 3d": {"electrons_per_atom": 2.0, "centre_eV": -1.66, "lower_mark_eV": -5.6, "upper_mark_eV": -0.1}, "Ag 4d": {"electrons_per_atom": 9.7, "centre_eV": -5.75, "lower_mark_eV": -6.4, "upper_mark_eV": -5.2}, "Zn 3d": {"electrons_per_atom": 10.0, "centre_eV": -7.27, "lower_mark_eV": -7.6, "upper_mark_eV": -6.9}}, "states_at_the_fermi_level_per_eV_per_atom": 0.75, "mean_states_per_eV_per_atom_in_ranges_from_the_fermi_level": {"−1.5 to 0 eV": 0.55, "−0.3 to 0 eV": 0.8, "0 to 0.3 eV": 0.79, "0 to 1.5 eV": 0.81}, "shares_at_the_fermi_level_percent": {"Sc 3d": 66, "Ag 4d": 2, "the rest": 32}, "states_at_the_fermi_level_per_eV_per_atom_of_its_element": {"Sc 3d": 1.33, "Ag 4d": 0.058, "Zn 3d": 0.009}}, "structure": {"cell": {"a": 6.91, "c": 3.664}, "sites": [["Sc", "3f", 0.3887, 0, 0], ["Ag", "2d", "1/3", "2/3", 0.5], ["Zn", "3g", 0.775, 0, 0.5]], "relaxed_in": "r²SCAN", "starting_structure": "a guess, made by putting other elements into a known structure and scaling its cell"}, "ground_state": {"method": "r²SCAN", "program": "our DFT code", "energy_above_hull_meV_per_atom": 150, "magnetic_order": "none"}, "notes_on_the_results": {"notes": ["Within 1.5 eV of the Fermi level the density of states, per eV and atom and averaged over about 0.1 eV, is highest (1.25) at +1.45 eV. Within 1.5 eV of the Fermi level it is lowest (0.31) at −1.25 eV."]}, "run_times": {"this_property": ["Our DFT code, r²SCAN single point with density of states (8 atoms, 360 k-points, 2,178-point k-mesh for the density of states): 61 s on 4 vCPUs (AMD EPYC)."]}}